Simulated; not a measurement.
{"formula": "Zr2Ga", "space_group": "I4/mcm", "property": "relaxed structure and ground state", "method": {"name": "optB86b-vdW", "program": "VASP 6.6.1", "in_general": "The crystal is relaxed with density functional theory in VASP, a plane-wave PAW code, using optB86b-vdW, a nonlocal van der Waals functional, with spin. DFT starts from a learned potential's guess (PET-MAD or PET-OMat) where that lies near the starting structure, and from the starting structure too where the guess goes far. A few collinear magnetic orders are tried wherever a moment survives, and the relaxation keeps the starting symmetry unless such an order lowers it. All this is at 0 K, for perfectly ordered crystals, without zero-point energy, spin–orbit coupling or a Hubbard U. VASP gives the energies, forces and stresses, and our own optimiser moves the atoms and the cell, with the stress corrected for the finite cutoff."}, "structure": {"cell": {"a": 6.666, "c": 5.411}, "sites": [["Zr", "8h", 0.1531, 0.6531, 0], ["Ga", "4a", 0, 0, 0.25]], "relaxed_in": "optB86b-vdW", "starting_structure": "a measured one from the Crystallography Open Database", "before_relaxation": {"space_group": "I4/mcm", "cell": {"a": 6.708, "c": 5.437}, "sites": [["Zr", "8h", 0.1543, 0.6543, 0], ["Ga", "4a", 0, 0, 0.25]]}}, "values": {"volume_Å3_per_atom": 20.04, "density_g_per_cm3": 6.97, "formation_energy_eV_per_atom": -0.487, "band_gap_eV": 0.0, "magnetic_order": "none"}, "measured": ["Measured at an unlisted temperature: a = 6.708 Å and c = 5.437 Å (Havinga et al., Journal of the Less-Common Metals 27, 169, 1972; COD 1524521). The relaxed volume is 1.7% smaller. In the measured cell, the relaxed fractional coordinates put every atom within 0.02 Å of its measured place."], "notes_on_the_results": {"notes": ["Relaxed Zr₂Ga: space group I4/mcm, 6 atoms in the primitive cell, 20.04 Å³ per atom, 6.97 g/cm³", "Neighbours: Zr has 4 Ga at 2.87 Å and 11 Zr (1 at 2.89 and 10 at 3.26 to 3.57 Å). Ga has 2 Ga at 2.71 Å and 8 Zr at 2.87 Å.", "Formation energy: −0.487 eV per atom, from hcp Zr (space group P6_3/mmc) and α-Ga (space group Cmce).", "Magnetism: no moments. No lower state came from starting with parallel spins.", "Band gap (optB86b-vdW): none, so it is a metal. The density of states at the Fermi level, averaged over about 0.1 eV, is 0.96 per eV per atom."]}, "run_times": {"this_calculation": ["VASP, optB86b-vdW single point, 4 runs (6 atoms): from 39 s (45 k-points, spin-polarised, light settings) to 85 s (192 k-points, spin-polarised, light settings) on 16 vCPUs (AMD EPYC), summing to 3.6 min.", "The learned potential PET-OMat, finite-difference Hessian to precondition DFT's relaxation (6 atoms): 10 s on 4 vCPUs (AMD EPYC).", "VASP, optB86b-vdW relaxation (6 atoms, 192 k-points, 5 steps): 2.8 min on 16 vCPUs (AMD EPYC).", "VASP, optB86b-vdW single point with band energies (6 atoms, 360 k-points, bands at 94 k-points): 78 s on 16 vCPUs (AMD EPYC).", "Together these used 2.1 vCPU-hours."]}}